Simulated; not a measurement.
{"property": "core-level binding energies and their shifts (XPS)", "surface": "hydroxylated monoclinic ZrO₂(-111), with 4.5 bridging OH per nm²", "species": "HCl (hydrogen chloride), after a reaction on the surface. It is split into Cl (bonded to the surface's Zr) and H (bonded to the surface's O). Within the adsorbate 1 Cl–H bond opened. Within the slab 1 Zr–O bond opened.", "structure_from": "r²SCAN+rVV10 in our DFT code relaxed it, after a search with a learned potential. That search was for the whole adsorbate and met this product on the way, so other products may lie lower, and the barrier to it wasn't calculated. In that functional it lies at -1.82 eV from the clean slab and the free adsorbate.", "series": ["Core levels of the products of the adsorption of the hydrides of Si, P, S and Cl on hydroxylated monoclinic ZrO₂(-111), with 4.5 bridging OH per nm², changing the element", "Core levels of the products of the adsorption of the hydrogen halides on hydroxylated monoclinic ZrO₂(-111), with 4.5 bridging OH per nm², changing the halogen", "Core levels of the products of the adsorption of chlorinating gases on hydroxylated monoclinic ZrO₂(-111), with 4.5 bridging OH per nm², changing the gas", "Core levels of the products of the adsorption of HCl on hydroxylated crystalline oxides, changing the oxide", "Core levels of the products of the adsorption of HCl on monoclinic ZrO₂(-111), changing how the surface is ended"], "slab": "The slab was cut from the bulk crystal, with 3 trilayers, of which the lowest is held. Water was split on it, at places that were sought with the learned potential PET-MAD and ranked in r²SCAN+rVV10. Its back has the same ending, which is held too. Here its cell has 13 H, 78 O, 36 Zr and Cl in all, on 1.33 nm², which makes 0.75 of the added species per nm². Every OH bridges two Zr, whereas half of those on the like face of HfO₂ are terminal, so the two differ in their sites as well as their cation.", "definition": "A binding energy is the energy that takes one electron out of that atom's core shell, with the other electrons relaxed and the nuclei held, as in the main line of an X-ray photoelectron spectrum (XPS). It counts from the clean face's vacuum level, with the substrate's own lines held where they are on the clean face, as spectra are aligned in practice. A measured spectrum counts from the sample's Fermi level, and so lies several eV lower, so it's the distances between the lines here, the substrate's included, that compare with one. A shift is this line less the other, so that a positive one is a higher binding energy. Its initial-state part is the change in the depth of the shell's Kohn–Sham level without a hole, and its final-state part is the rest, which is negative where the hole is better screened. Satellites, multiplets and vibrations are left out.", "method": "Plane-wave PAW DFT in VASP 6.6.1, in r²SCAN, HSE06 and PBEsol, all on that one structure, with a cutoff of 450 eV, real-space projectors, Gaussian smearing of 0.05 eV, the Γ point, and the Coulomb kernel cut off across the vacuum. The PAW files are H, O, Zr_sv and Cl_GW. Each energy is the difference of two self-consistent total energies, with and without the hole (ΔSCF). The hole is spherical and has no spin, and the rest of the core is frozen. The runs have no spin. The electron leaves the slab. Our own classical correction turns the thin slab, with a hole in every cell, into a thick solid with one hole. It treats the hole as a charge in a layered dielectric (after Komsa and Pasquarello, Phys. Rev. Lett. 110, 095505, 2013), whose permittivity is the slab's own answer to a field in r²SCAN. With a hole the bands' fillings are held, with few or no empty bands, so VASP's warnings of too few bands and of their order are expected. The energy is minimised until a step gains under 3 meV, or for at most 16 steps (twice, if those still gain over 30), in PBEsol from the ground state's orbitals, and then in each other functional from the last one's. That aims at the state which grows out of the ground state, though where the hole pulls an empty level down, electrons can drift into it. Charges are Bader's, from critic2, and count the hole's own. They're only a rough guide to a shift, since a hole makes its atom's basin swell, and the border between two atoms of one element moves easily. So a species' gain of Bader electrons overstates what the hole draws from the slab, most of all where its atom is bonded to the surface. A bond here is a distance within about 0.4 Å of the sum of two covalent radii.", "scale": "The calculation gives only differences, so each functional is made to match one measured line of each element, which no shift depends on: Cl 2p3/2 at 207.39 eV in HCl gas (as given by Beach, 1985); Zr 3d5/2 at 178.8 eV from the Fermi level in zirconium (as given by the X-Ray Data Booklet), with HSE06 made to match r²SCAN on ZrCl4 gas instead; O 1s at 539.9 eV in H2O gas (as given by Ozaki et al., 2016). ", "known_errors": "Our lab check was on OH, water and small molecules on oxides, half of them on TiO₂. r²SCAN missed 14 measured shifts between two lines of one element in one sample by 0.30 eV on average, or 11% of their mean size (HSE06 by 0.31 eV and PBEsol by 0.29 eV), and by 1.1 at most, and had the right sign in 14 of the 14 of 0.2 eV or more. It missed 4 distances between lines of unlike elements by 0.34 eV on average, or 0.16% (HSE06 by 0.26 eV and PBEsol by 0.53 eV), and by 0.5 at most. That met our own marks. It had no case like this one, with such a species on this sort of substrate, so these values' errors may be larger. A transition metal's own line in a compound is less sure: r²SCAN missed 6 measured shifts of Ti, Cr, Fe and Co between gases by 0.45 eV on average, or 18% (HSE06 by 0.30 eV). The scale of Zr is set in a metallic crystal, and carries over to other materials less well. On such scales r²SCAN's binding energies of gases were off from measurements by -0.1 to +0.1 eV for Sn, -1.2 to -0.3 eV for Ti, -1.1 to -0.3 eV for Cr, +0.3 to +0.4 eV for Fe and +0.2 to +0.9 eV for Co (at most 0.3%), and no other element was tested. A distance between such a line and another element's has that error too, and shifts between like compounds should be surer. On the molecules by which we chose the PAW files, r²SCAN's shifts differed on average from those of all-electron PySCF, whose whole core relaxes, by 0.09 eV for Cl (3%; 7 molecules; 0.03 eV in the final-state part alone), 0.05 eV for Zr (2%; 4 molecules; 0.05 eV in the final-state part alone) and 0.03 eV for O (2%; 8 molecules; 0.05 eV in the final-state part alone). In tests on a few insulators and semiconductors, a line moved by 0.03 eV on average and 0.16 at most with the holes twice as far apart, at the same coverage (21 holes, in PBEsol); by 0.03 eV on average and 0.10 at most with a thicker slab (9 holes, in PBEsol); by 0.01 eV on average and 0.08 at most with a finer k-mesh (15 holes, in PBEsol); by 0.03 eV on average and 0.13 at most with a cutoff of 600 eV and exact projectors (9 holes, in r²SCAN). Between our thin slabs of one compound, the distance of the substrate's own lines from each other varies by up to about 0.4 eV (0.7 in SrTiO₃). No shift of a surface species from a free molecule was checked against measurements, and such a one also has the error of the face's vacuum level. The lines are for this coverage, and include the field of the species in the other cells. In three PBEsol tests outside metals, a quarter of the coverage moved a line by 0.14 to 0.37 eV, or 14 to 27% of the species' change to the vacuum level. A line also depends on its structure: bonds 0.02 Å shorter moved one molecule's Hf 4f by 0.22 eV.", "substrate": {"about": "Its own lines are of a hole on one atom near the clean slab's middle, which is only 5 Å under its outermost atoms, moved by their initial-state shifts to the mean of that element's atoms there.", "binding_energy_eV": {"Zr 3d5/2": {"r²SCAN": 186.1, "HSE06": 186.12, "PBEsol": 185.78}, "O 1s": {"r²SCAN": 534.66, "HSE06": 534.63, "PBEsol": 534.83}}, "standard_deviation_of_those_atoms'_levels_in_r²SCAN_eV": {"Zr": 0.05, "O": 0.22}, "electronic_permittivity_in_the_slab's_middle_in_r²SCAN": 4.9, "change_of_the_vacuum_level_from_the_clean_face's_in_r²SCAN_eV": 0.31}, "lines": [{"line": "Cl 2p3/2", "atom": "Cl1", "which_is": "Cl, bonded to Zr of the surface", "atoms_like_it_with_itself": 1, "bond_lengths_ang": {"surface Zr": [2.6]}, "hydrogen_bonds": ["accepted from O, 2.51 Å from the H", "accepted from O, 2.14 Å from the H"], "height_over_the_clean_face's_outermost_heavy_atom_ang": 0.9, "binding_energy_eV": {"r²SCAN": 202.89, "HSE06": 202.88, "PBEsol": 202.96}, "shifts": [{"from": "free HCl's Cl bonded to H", "eV": {"r²SCAN": -4.5, "HSE06": -4.51, "PBEsol": -4.43}, "initial-state_part_in_r²SCAN_eV": -1.84, "final-state_part_in_r²SCAN_eV": -2.66}], "in_r²SCAN": {"bader_charge_without_and_with_the_hole_e": [-0.74, 0.02], "species'_gain_of_bader_electrons_with_the_hole": 0.23, "correction_for_the_hole's_images_already_included_eV": 2.5}}, {"line": "Zr 3d5/2", "atom": "Zr2", "which_is": "surface Zr bonded to 6 O, and to Cl of the species", "atoms_like_it_with_itself": 1, "bond_lengths_ang": {"O": [2.08, 2.11, 2.14, 2.18, 2.2, 2.27], "species Cl": [2.6]}, "height_over_the_clean_face's_outermost_heavy_atom_ang": -1.7, "binding_energy_eV": {"r²SCAN": 186.23, "HSE06": 186.25, "PBEsol": 185.9}, "shifts": [{"from": "the substrate's own line", "eV": {"r²SCAN": 0.12, "HSE06": 0.13, "PBEsol": 0.12}, "initial-state_part_in_r²SCAN_eV": 0.09, "final-state_part_in_r²SCAN_eV": 0.03}], "in_r²SCAN": {"bader_charge_without_and_with_the_hole_e": [2.63, 2.65], "correction_for_the_hole's_images_already_included_eV": 2.21}}, {"line": "O 1s", "atom": "O3", "which_is": "surface O bonded to 2 H and Zr", "atoms_like_it_with_itself": 1, "bond_lengths_ang": {"H": [0.97, 0.99], "Zr": [2.31]}, "hydrogen_bonds": ["donated to Cl, 2.14 Å from the H"], "height_over_the_clean_face's_outermost_heavy_atom_ang": 0.9, "binding_energy_eV": {"r²SCAN": 538.41, "HSE06": 538.44, "PBEsol": 538.31}, "shifts": [{"from": "the substrate's own line", "eV": {"r²SCAN": 3.75, "HSE06": 3.81, "PBEsol": 3.48}, "initial-state_part_in_r²SCAN_eV": 1.75, "final-state_part_in_r²SCAN_eV": 2.0}], "in_r²SCAN": {"bader_charge_without_and_with_the_hole_e": [-1.34, null], "correction_for_the_hole's_images_already_included_eV": 2.51}}], "agreement_of_the_functionals": {"shifts_whose_sign_they_agree_on": 3, "shifts_whose_sign_they_disagree_on": 0, "their_mean_span": "0.14 eV, or 5% of the shifts' mean size"}, "clean_face's_top_atoms'_binding_energies_in_r²SCAN_eV": ["O bonded to H and 2 Zr, 0.0 Å deep: 535.68", "O bonded to H and 2 Zr, 0.3 Å deep: 536.22", "Zr bonded to 7 O, 1.2 Å deep: 186.55", "O bonded to 3 Zr, 1.2 Å deep: 534.07", "Zr bonded to 6 O, 1.7 Å deep: 185.88", "O bonded to 4 Zr, 2.6 Å deep: 534.58", "Zr bonded to 7 O, 2.0 Å deep: 186.24", "O bonded to 3 Zr, 1.8 Å deep: 534.34", "O bonded to 3 Zr, 2.8 Å deep: 534.17"], "structure": {"about": "In Å, with z along the outward normal. The atoms with lines are numbered, and the rest of the species and the slab's nearest atoms follow.", "cell_ang": [[11.97, 0.0, 0.0], [-4.981, 11.115, 0.0], [0.0, 0.0, 22.0]], "atoms": ["Cl1 0.00 0.00 0.00", "Zr2 0.17 0.22 -2.59", "O3 2.54 1.73 0.04", "H 2.07 2.57 0.17", "H 1.88 1.02 0.19", "O -1.81 -0.38 -2.41", "O 0.57 -1.74 -3.25", "O -0.92 2.05 -2.41", "O 2.24 -0.19 -2.02", "O 1.40 1.84 -3.42", "O -0.23 0.20 -4.82", "Zr 3.21 1.77 -2.17", "H -0.96 -2.23 -0.64", "O 2.11 3.65 -1.79", "O 4.90 0.73 -1.22", "H 5.34 1.20 -0.50", "Zr -2.95 1.44 -2.56", "Zr 0.90 -1.64 -5.35", "O 4.64 3.39 -2.08", "O -1.48 -2.86 -1.17", "Zr 0.29 3.69 -2.86", "Zr 2.69 -2.19 -2.53", "Zr 1.09 1.75 -5.64", "O 2.22 -0.06 -5.48"]}, "run_times": ["the ground state of a slab in VASP, in PBEsol and then r²SCAN and then HSE06, with its answer to a field (128 atoms): 3,574 s on 16 vCPUs (AMD EPYC).", "a core hole of a slab in VASP, in PBEsol and then r²SCAN and then HSE06, 3 runs (128 atoms): 1,401 to 1,878 s each on 16 vCPUs (AMD EPYC, Intel Xeon)."]}